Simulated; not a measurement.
{"formula": "C5H6N2O4", "space_group": "P-1", "property": "spin–orbit splittings at the band edges", "method": {"name": "r²SCAN with spin–orbit coupling", "program": "dft", "known_error": "In our tests on 11 semiconductors with no atom heavier than tellurium, r²SCAN's split-off energies were typically 5% under the measured ones (in Carrier and Wei, arXiv:cond-mat/0403409), while its gaps are usually too narrow, and its spin splittings have had only one test against measurement (Sakano et al., arXiv:1205.3005)."}, "notes": ["The bands, and so the gap, were made self-consistent with spin–orbit coupling, with no atom moved.", "The crystal has an inversion, which with time reversal keeps every level twofold, so no band's spins are split.", "Coordinates of k are in the reciprocal axes of the conventional cell.", "The remaining notes are on the crystal's structure and ground state.", "In a crystal of molecules, the gap in r²SCAN+rVV10 was typically 35 to 45% narrower than by G₀W₀ in our tests."], "caution": "The crystal's structure or ground state is in some doubt; see the notes after the results.", "structure": {"cell": {"a": 3.505, "b": 9.761, "c": 10.253, "alpha": 117.59, "beta": 93.87, "gamma": 94.75}, "sites": [["C", "2i", -0.0181, 0.2541, 0.1658], ["C", "2i", 0.1078, 0.5069, 0.3213], ["C", "2i", 0.1543, 0.361, 0.3073], ["C", "2i", 0.2884, 0.177, 0.7443], ["C", "2i", 0.4371, 0.0296, 0.7382], ["H", "2i", 0.0478, 0.8711, 0.8915], ["H", "2i", 0.192, 0.4314, 0.8322], ["H", "2i", 0.1937, 0.6235, 0.4105], ["H", "2i", 0.1658, 0.9164, 0.5418], ["H", "2i", 0.314, 0.7042, 1.0025], ["H", "2i", 0.2967, 0.3333, 0.3868], ["O", "2i", 0.0713, 0.1618, 0.6363], ["O", "2i", 0.3277, 0.8992, 0.6145], ["O", "2i", 0.3584, 0.9658, 0.1593], ["O", "2i", 0.3993, 0.3023, 0.8616], ["N", "2i", 0.081, 0.5136, 0.8055], ["N", "2i", 0.1574, 0.6664, 0.8989]], "relaxed_in": "r²SCAN+rVV10", "starting_structure": "a measured one from the Crystallography Open Database"}, "values": {"r²SCAN_gap_without_the_coupling_eV": 3.55, "r²SCAN_gap_with_the_coupling_eV": 3.55, "valence_top_at": "zone-boundary point k = (0.5, −0.5, 0)", "conduction_bottom_at": "zone-boundary point k = (0, 0.5, −0.5)", "valence_spin_splitting_meV": 0, "valence_spin_splitting_coefficient_α_eV_Å": 0, "conduction_spin_splitting_meV": 0, "conduction_spin_splitting_coefficient_α_eV_Å": 0}, "ground_state": {"method": "r²SCAN+rVV10", "program": "dft", "energy_above_hull_meV_per_atom": 210, "magnetic_order": "none"}, "notes_on_the_results": {"notes": ["Without the coupling, neither edge is a threefold level that lies clear of the other bands, so no split-off energy is given.", "The remaining notes are on the crystal's structure and ground state.", "Its volume ends 8% smaller and its cell's a ends 6% shorter than in the measured structure from which it began. The calculation leaves out thermal and zero-point expansion.", "Another structure of this formula, a measured one (COD 2014996) in space group Pnma, made of separate C₅H₆O₄N₂ molecules, lies 47 meV per atom below the crystal."]}, "run_times": {"this_property": ["r²SCAN single point, 2 runs (34 atoms): 7 s (40 k-points) and 14 s (144 k-points) on 16 vCPUs (AMD EPYC).", "r²SCAN single point with band energies, 2 runs (34 atoms, 40 k-points): 8 s (bands at 129 k-points) and 11 s (bands at 59 k-points) on 16 vCPUs (AMD EPYC).", "r²SCAN+SOC single point with band energies (34 atoms, 40 k-points, with a search for the band edges over many further k-points): 14 s on 16 vCPUs (AMD EPYC).", "Together these used 14 vCPU-minutes."]}}